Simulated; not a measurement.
{"formula": "BaPr2CoS5", "space_group": "I4/mcm", "property": "magnetic ordering temperature, exchange couplings and magnons", "method": {"name": "r²SCAN fit to collinear orders' energies, with a classical Monte Carlo", "program": "Our DFT code and UppASD 6.0.2", "known_error": "On insulators in our tests, it came within a quarter of the measured ordering temperature for 8 of 17, and was mostly too high."}, "notes": ["The couplings are from the energies of collinear orders, with the relaxed crystal held. 11 runs were made, in cells of up to 36 atoms. The k-meshes have 15 to 27 points.", "The magnons are from linear spin-wave theory without anisotropy.", "The Curie–Weiss temperature is much rougher than an ordering temperature, and can have the wrong sign where couplings compete.", "A coupling's neighbours are the number of such pairs that an atom of its first site has, on average.", "With the same couplings, quantum spins S would have mean-field and Curie–Weiss temperatures (S + 1)/S times as large as these classical ones.", "The remaining notes are on the crystal's structure and ground state.", "Pr is calculated as trivalent, with its 4f electrons held in the core, so their moment and levels are left out. Its PAW file is pslibrary's, regenerated with an added f projector that was set by agreement with VASP.", "r²SCAN can choose the wrong magnetic order, or give one to a crystal that really has none."], "caution": "Some of these results are doubtful; see the notes after them.", "structure": {"cell": {"a": 7.923, "c": 13.589}, "sites": [["Ba", "4a", 0, 0, 0.25], ["Pr", "8h", 0.1631, 0.6631, 0], ["Co", "4b", 0, 0.5, 0.25], ["S", "4c", 0, 0, 0], ["S", "16l", 0.1464, 0.6464, 0.3637]], "relaxed_in": "r²SCAN", "starting_structure": "a measured one from the Crystallography Open Database"}, "values": {"neel_temperature_without_4f_moments_K": 42, "mean_field_temperature_without_4f_moments_K": 58, "curie_weiss_temperature_without_4f_moments_K": -58, "model_keeps_the_order": true, "magnon_bandwidth_meV": 9.9, "fastest_magnon_speed_km_per_s": 6.4, "slowest_magnon_speed_km_per_s": 4.6, "mean_spins_with_what_they_induce_μB": {"Co": 3.0}, "chief_couplings": [{"pair": "Co–Co", "distance_Å": 5.6, "neighbours": 4, "spins": "opposed", "J_meV": -2.24}, {"pair": "Co–Co", "distance_Å": 6.79, "neighbours": 2, "spins": "opposed", "J_meV": -2.96}]}, "ground_state": {"method": "r²SCAN", "program": "our DFT code", "energy_above_hull_meV_per_atom": 0, "magnetic_order_without_4f_moments": "antiferromagnetic"}, "notes_on_the_results": {"notes": ["They are fitted to E = −Σ J e·e over pairs of unit vectors, so a positive J favours parallel spins. There are 4 couplings, out to 8.8 Å, which take in those of longer bonds. Of the couplings, 2 are too small to tell from none, and taken as none. The fit misses the energies by 0.38 meV per spin, where those energies span 15 meV per spin. So large a misfit could hide weak couplings that matter, so the results are rough. The 4f spins of Pr are left out, since those electrons are held in the core. So these results are for the other spins alone. In the real crystal the 4f spins couple to those, which can change the order, its temperature and its magnons, most where the other spins' own couplings are weak.", "All of one atom's couplings add up to: Co +14.9 meV. In such a sum each counts as positive where it favours this order. In the model, parallel spins lie 15 meV per spin above this order, with the structure held.", "In the model this order is stable against every small turn, so no spiral, canting or other order lies lower.", "The remaining notes are on the crystal's structure and ground state.", "Without a U, the gap in r²SCAN of a compound with moments on an open d shell can be several times too narrow."]}, "run_times": {"this_property": ["Our DFT code, r²SCAN single point, 2 runs (18 atoms, 3×3×3 k-mesh, spin-polarised): 18 to 32 s each on 4 vCPUs (AMD EPYC).", "Our DFT code, r²SCAN single point, 9 runs (36 atoms, spin-polarised): from 18 s (15 k-points) to 27 s (18 k-points) on 16 vCPUs (AMD EPYC), summing to 3.2 min.", "UppASD, classical Heisenberg Monte Carlo temperature scan with the model's ground state and spin waves (2 spins and 6 couplings per cell, supercells of some thousands of spins): 17 s on 16 vCPUs (Intel Xeon).", "Together these used 60 vCPU-minutes."]}}